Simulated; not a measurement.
{"material": "amorphous Si₀.₆Sr₀.₄O₀.₉₇N₀.₄₂ on InGaSb₂", "family": "amorphous insulators on silicon, germanium and other cubic channels", "design": {"channel": "InGaSb2", "host": "Si", "guest": "Sr", "share": 0.4, "nitrogen": 0.3}, "what": "one periodic stack of amorphous Si₀.₆Sr₀.₄O₀.₉₇N₀.₄₂ and InGaSb₂(001), with two interfaces", "formula": "Ga24In24Sr31N36O83Sb40Si47", "method": "A stack is periodic, with two abrupt interfaces on InGaSb₂(001), and has no native oxide, interlayer, hydrogen or fixed charge. Both of the channel's faces end in Ga and In. The insulator has just enough extra anions to take the electrons of the faces' cut bonds. The channel is an unstrained, ordered cell of eight atoms, and not a random alloy. The insulator was melted and quenched between the faces by the learned potential PET-MAD, with every mass set to 25 u, under restraints that keep the channel whole, its back bonds free of anions, the anions apart and the film unpolarised. Then r²SCAN relaxed it for up to about eight steps at one k-point, with the channel's inner planes held, and lined up the two sides by the potentials at their atoms. The insulator's edges are medians over 6 cells of the glass alone, which PET-MAD quenched and r²SCAN relaxed. They are from PBE0 with 1/ε∞ of exact exchange, in one snapshot of PET-MAD's zero-point and 300 K vibrations. The channel's edges are HSE06's at r²SCAN's lattice, with the valence edge raised as spin–orbit coupling raises r²SCAN's. The code is our DFT code, but for the channel's lattice and spin–orbit shift and the glass's ε∞, which are VASP's.", "check_against_measurements": {"summary": "This method failed its check, against internal photoemission from one group on 12 channels and photoemission from seven groups on silicon. Between channels, a change in the insulator's conduction edge over the channel's valence edge was 0.68 eV off (root mean square), where 0.5 was allowed and predicting no change gives 0.70. A change of insulator was 0.69 eV off for electrons, against 0.64, and 0.87 for holes, against 0.92. Without silica, both were about twice as far off as predicting no change. Against internal photoemission, the conduction edges of insulators other than silica lay 0.5 eV too low on silicon, on average, and 0.5 eV too high on germanium. Barriers for holes were 0.7 eV too high on average, and Al₂O₃'s and HfO₂'s on silicon 0.9 to 2.3 eV too high. Nine of the alloy channels weren't compared, SiGe among them. The channel's gap, which the barrier for electrons subtracts, is unchecked, as are the density, the permittivity and the bonds.", "properties": {}}, "caveats": ["The potential feels no long-range field, and it sets where the ions near the interface end up, and so the interface's dipole. Melting eight pairs again in r²SCAN moved their mean barriers by up to 0.7 eV, and the standard errors leave that out.", "A stack has a gap if r²SCAN gives it over 0.3 eV at its one k-point. The others are averaged in, and the mean is unsound if they are the majority.", "By our own rule, a cell is partly crystallised if its cations' strongest Bragg peak is over half a perfect crystal's. Glassy ones have 0.15 to 0.4 of it, and some lie between.", "The hybrid's gaps of these glasses can miss those of real films by about 2 eV either way. Silica's is 9.9 eV against a measured 8.9 (Afanas'ev and Stesmans, 2000)."], "caution": "Some of these results are doubtful; see the notes after them.", "this_stack": {"electron_barrier_ev": 3.154, "hole_barrier_ev": 2.551, "r2scan_gap_at_one_k_point_ev": 0.533}, "mean_of_all_stacks": {"electron_barrier_ev": 3.339, "hole_barrier_ev": 2.367, "percent_with_a_gap": 60.0}, "partly_crystallised": false, "strongest_bragg_peak_of_the_cations": 0.128, "mean_atom_of_the_channel_faces": {"bonds_to_insulator_anions": 1.875, "bonds_to_insulator_cations": 0.25, "bonds_along_the_face": 0.125, "share_with_under_four_bonds": 0.125}, "largest_force_left_ev_angstrom": 0.18, "quench_ps": 13.8, "structure_from_learned_potential": {"lattice_angstrom": [[12.697, 0.0, 0.0], [0.0, 12.697, 0.0], [0.0, 0.0, 36.423]], "sites_fractional": [["Ga", 0.0184, 0.0177, 0.4311], ["In", 0.2216, 0.2467, 0.4298], ["Ga", 0.9821, 0.4453, 0.4344], ["In", 0.3231, 0.7741, 0.4421], ["Ga", 0.4595, 0.0015, 0.442], ["In", 0.786, 0.2504, 0.4339], ["Ga", 0.5567, 0.5487, 0.4217], ["In", 0.6996, 0.6941, 0.4245], ["Sb", 0.1107, 0.3762, 0.3835], ["Sb", 0.3914, 0.1443, 0.3934], ["Sb", 0.1532, 0.8391, 0.3934], ["Sb", 0.3964, 0.6334, 0.3852], ["Sb", 0.6265, 0.3661, 0.3952], ["Sb", 0.8869, 0.1111, 0.3863], ["Sb", 0.6038, 0.8824, 0.3987], ["Sb", 0.8943, 0.6217, 0.3985], ["Ga", 0.9962, 0.2447, 0.3446], ["In", 0.2554, 0.0043, 0.3524], ["Ga", 0.0001, 0.7494, 0.3516], ["In", 0.2536, 0.5053, 0.3458], ["Ga", 0.5068, 0.2577, 0.3483], ["In", 0.7387, 0.9876, 0.3486], ["Ga", 0.5101, 0.764, 0.346], ["In", 0.7565, 0.5023, 0.3515], ["Sb", 0.1164, 0.125, 0.305], ["Sb", 0.3836, 0.375, 0.305], ["Sb", 0.1164, 0.625, 0.305], ["Sb", 0.3836, 0.875, 0.305], ["Sb", 0.6164, 0.125, 0.305], ["Sb", 0.8836, 0.375, 0.305], ["Sb", 0.6164, 0.625, 0.305], ["Sb", 0.8836, 0.875, 0.305], ["Ga", 0.0, 0.0, 0.2615], ["In", 0.25, 0.25, 0.2615], ["Ga", 0.0, 0.5, 0.2615], ["In", 0.25, 0.75, 0.2615], ["Ga", 0.5, 0.0, 0.2615], ["In", 0.75, 0.25, 0.2615], ["Ga", 0.5, 0.5, 0.2615], ["In", 0.75, 0.75, 0.2615], ["Sb", 0.1164, 0.375, 0.2179], ["Sb", 0.3836, 0.125, 0.2179], ["Sb", 0.1164, 0.875, 0.2179], ["Sb", 0.3836, 0.625, 0.2179], ["Sb", 0.6164, 0.375, 0.2179], ["Sb", 0.8836, 0.125, 0.2179], ["Sb", 0.6164, 0.875, 0.2179], ["Sb", 0.8836, 0.625, 0.2179], ["Ga", 0.0, 0.25, 0.1743], ["In", 0.25, 0.0, 0.1743], ["Ga", 0.0, 0.75, 0.1743], ["In", 0.25, 0.5, 0.1743], ["Ga", 0.5, 0.25, 0.1743], ["In", 0.75, 0.0, 0.1743], ["Ga", 0.5, 0.75, 0.1743], ["In", 0.75, 0.5, 0.1743], ["Sb", 0.1164, 0.125, 0.1307], ["Sb", 0.3836, 0.375, 0.1307], ["Sb", 0.1164, 0.625, 0.1307], ["Sb", 0.3836, 0.875, 0.1307], ["Sb", 0.6164, 0.125, 0.1307], ["Sb", 0.8836, 0.375, 0.1307], ["Sb", 0.6164, 0.625, 0.1307], ["Sb", 0.8836, 0.875, 0.1307], ["Ga", 0.0077, 0.9947, 0.0881], ["In", 0.2419, 0.2604, 0.0889], ["Ga", 0.9952, 0.5058, 0.0855], ["In", 0.2428, 0.7551, 0.0848], ["Ga", 0.4879, 0.008, 0.0874], ["In", 0.7463, 0.2553, 0.0866], ["Ga", 0.504, 0.4917, 0.0849], ["In", 0.7575, 0.7412, 0.0869], ["Sb", 0.1185, 0.3804, 0.0414], ["Sb", 0.3753, 0.1404, 0.0451], ["Sb", 0.1034, 0.8726, 0.039], ["Sb", 0.3711, 0.6052, 0.0424], ["Sb", 0.6241, 0.3766, 0.0364], ["Sb", 0.8717, 0.1076, 0.0477], ["Sb", 0.5343, 0.8731, 0.0321], ["Sb", 0.8723, 0.6148, 0.0383], ["Ga", 0.0086, 0.2255, 0.0117], ["In", 0.2801, 0.9783, 0.0063], ["Ga", 0.9247, 0.7777, 0.9924], ["In", 0.2628, 0.4797, 0.9898], ["Ga", 0.5167, 0.2247, 0.0005], ["In", 0.7545, 0.9149, 0.0369], ["Ga", 0.4914, 0.6812, 0.9907], ["In", 0.7356, 0.5175, 0.9826], ["Sr", 0.8144, 0.2937, 0.7169], ["Sr", 0.0463, 0.7329, 0.5082], ["O", 0.0942, 0.4977, 0.8767], ["Sr", 0.0864, 0.545, 0.8153], ["Si", 0.1283, 0.4185, 0.5022], ["Si", 0.4919, 0.2105, 0.7682], ["Si", 0.5061, 0.2082, 0.9172], ["O", 0.439, 0.7536, 0.6139], ["O", 0.9803, 0.5306, 0.9319], ["Si", 0.8609, 0.5081, 0.6382], ["Sr", 0.8986, 0.4198, 0.8821], ["N", 0.3258, 0.9419, 0.4481], ["O", 0.7229, 0.1559, 0.4872], ["O", 0.8668, 0.2188, 0.5378], ["Si", 0.4518, 0.8641, 0.6355], ["Sr", 0.7283, 0.4431, 0.8037], ["O", 0.7657, 0.0358, 0.9181], ["O", 0.9866, 0.2455, 0.8374], ["N", 0.9887, 0.7415, 0.9498], ["Sr", 0.3221, 0.2063, 0.5236], ["Sr", 0.409, 0.5744, 0.6398], ["O", 0.8879, 0.7645, 0.8211], ["Si", 0.1595, 0.7622, 0.7648], ["O", 0.04, 0.3776, 0.5308], ["Si", 0.304, 0.9752, 0.6123], ["Sr", 0.4463, 0.9793, 0.8506], ["O", 0.704, 0.8586, 0.7787], ["O", 0.9327, 0.8829, 0.7639], ["Si", 0.6691, 0.6401, 0.925], ["Sr", 0.704, 0.1549, 0.6273], ["O", 0.016, 0.2752, 0.7658], ["O", 0.3259, 0.9024, 0.6504], ["O", 0.1305, 0.119, 0.5668], ["N", 0.2022, 0.319, 0.4823], ["O", 0.4677, 0.8953, 0.914], ["Si", 0.8002, 0.9967, 0.8784], ["O", 0.5868, 0.4986, 0.659], ["Si", 0.0428, 0.9613, 0.7656], ["Si", 0.605, 0.1205, 0.5079], ["Si", 0.9463, 0.7935, 0.8609], ["N", 0.5492, 0.8626, 0.6658], ["N", 0.2438, 0.748, 0.8064], ["Si", 0.9251, 0.2916, 0.7995], ["O", 0.2264, 0.6992, 0.7319], ["O", 0.0455, 0.9387, 0.5356], ["Si", 0.7135, 0.7723, 0.7472], ["Si", 0.4998, 0.0396, 0.7432], ["Si", 0.4857, 0.3926, 0.7851], ["N", 0.5634, 0.1723, 0.957], ["Si", 0.4911, 0.662, 0.4952], ["Sr", 0.3055, 0.4891, 0.4551], ["N", 0.6146, 0.688, 0.5094], ["N", 0.6049, 0.6284, 0.9662], ["O", 0.458, 0.4303, 0.826], ["O", 0.3757, 0.5954, 0.702], ["N", 0.6692, 0.3533, 0.5493], ["Sr", 0.2253, 0.0167, 0.7034], ["O", 0.2592, 0.7557, 0.8824], ["Si", 0.6874, 0.4171, 0.6572], ["Sr", 0.4842, 0.35, 0.6951], ["Si", 0.2632, 0.6186, 0.5229], ["O", 0.1884, 0.5517, 0.9441], ["O", 0.087, 0.1805, 0.9658], ["O", 0.1993, 0.5908, 0.6648], ["O", 0.896, 0.1675, 0.6293], ["O", 0.9361, 0.6809, 0.8822], ["O", 0.2215, 0.4965, 0.5203], ["O", 0.4, 0.9712, 0.7317], ["Si", 0.3975, 0.885, 0.9514], ["N", 0.4534, 0.939, 0.9901], ["N", 0.404, 0.312, 0.7625], ["O", 0.4757, 0.287, 0.5808], ["N", 0.2091, 0.0386, 0.5057], ["O", 0.502, 0.1642, 0.725], ["N", 0.6647, 0.0878, 0.5478], ["O", 0.0975, 0.3634, 0.9309], ["Si", 0.0003, 0.1569, 0.6551], ["O", 0.3915, 0.751, 0.9586], ["Si", 0.457, 0.5125, 0.5531], ["O", 0.2494, 0.4456, 0.8184], ["Si", 0.104, 0.9767, 0.8478], ["Sr", 0.9062, 0.9463, 0.6914], ["N", 0.0448, 0.6987, 0.774], ["O", 0.4366, 0.6616, 0.7785], ["O", 0.4793, 0.5646, 0.4657], ["O", 0.3679, 0.6026, 0.8433], ["O", 0.9554, 0.2281, 0.9068], ["O", 0.8723, 0.0908, 0.8588], ["N", 0.6661, 0.2973, 0.6728], ["O", 0.5239, 0.2213, 0.5129], ["Sr", 0.2142, 0.3331, 0.7678], ["Sr", 0.7622, 0.2007, 0.9554], ["O", 0.7109, 0.3748, 0.8657], ["O", 0.7299, 0.7364, 0.5691], ["N", 0.401, 0.6152, 0.5297], ["O", 0.6337, 0.6147, 0.8077], ["N", 0.8411, 0.6376, 0.6258], ["N", 0.7958, 0.6117, 0.9336], ["O", 0.0476, 0.0037, 0.8085], ["O", 0.1517, 0.0969, 0.4383], ["Si", 0.367, 0.3415, 0.6009], ["Si", 0.8364, 0.6558, 0.5803], ["O", 0.5418, 0.4878, 0.7614], ["O", 0.2022, 0.4827, 0.7264], ["N", 0.9915, 0.0617, 0.7412], ["Si", 0.4029, 0.3717, 0.918], ["O", 0.892, 0.8467, 0.497], ["O", 0.0441, 0.0392, 0.6607], ["O", 0.243, 0.6654, 0.4811], ["Sr", 0.6572, 0.1911, 0.8391], ["O", 0.4341, 0.9583, 0.6018], ["N", 0.2342, 0.9341, 0.5764], ["O", 0.9467, 0.6861, 0.5616], ["O", 0.7059, 0.9855, 0.8484], ["O", 0.5225, 0.1321, 0.8826], ["N", 0.0851, 0.0775, 0.8762], ["Sr", 0.4453, 0.6973, 0.8967], ["N", 0.1076, 0.9027, 0.4448], ["N", 0.9832, 0.4658, 0.6318], ["Sr", 0.8084, 0.026, 0.7879], ["Si", 0.5607, 0.6172, 0.7718], ["Sr", 0.9532, 0.3143, 0.5923], ["O", 0.3744, 0.4673, 0.5837], ["O", 0.2636, 0.0916, 0.6256], ["N", 0.7718, 0.5539, 0.5535], ["O", 0.5437, 0.0313, 0.4841], ["O", 0.732, 0.8342, 0.7058], ["Si", 0.2481, 0.5887, 0.7071], ["Si", 0.9292, 0.7571, 0.7776], ["Si", 0.9222, 0.6491, 0.9276], ["N", 0.9039, 0.3405, 0.4559], ["O", 0.3733, 0.2415, 0.9191], ["Si", 0.0416, 0.1828, 0.7322], ["Sr", 0.1241, 0.3914, 0.6722], ["Sr", 0.1804, 0.7573, 0.9431], ["O", 0.2319, 0.9415, 0.8448], ["O", 0.471, 0.4111, 0.5251], ["Sr", 0.844, 0.4029, 0.5145], ["N", 0.5067, 0.0901, 0.7881], ["O", 0.4418, 0.7735, 0.4825], ["Si", 0.5458, 0.3171, 0.5437], ["N", 0.8077, 0.2437, 0.7876], ["N", 0.9876, 0.2342, 0.6929], ["O", 0.3687, 0.3638, 0.6439], ["O", 0.9233, 0.4199, 0.8102], ["Sr", 0.6815, 0.7809, 0.8381], ["Si", 0.6464, 0.927, 0.6885], ["O", 0.4503, 0.7904, 0.8343], ["N", 0.1453, 0.89, 0.7508], ["Si", 0.3737, 0.7048, 0.8152], ["O", 0.7266, 0.0019, 0.6665], ["Sr", 0.0717, 0.6348, 0.6151], ["N", 0.0711, 0.8423, 0.8555], ["O", 0.5815, 0.2997, 0.7878], ["N", 0.2648, 0.2737, 0.5842], ["N", 0.2742, 0.939, 0.9494], ["O", 0.6191, 0.5408, 0.8987], ["Sr", 0.6489, 0.906, 0.9461], ["Si", 0.3466, 0.4751, 0.8432], ["Si", 0.0999, 0.4919, 0.9201], ["O", 0.9283, 0.2972, 0.9729], ["Si", 0.6624, 0.637, 0.548], ["O", 0.8484, 0.0148, 0.5333], ["Sr", 0.3727, 0.8158, 0.5533], ["O", 0.8101, 0.8636, 0.9866], ["Si", 0.982, 0.155, 0.8689], ["Si", 0.2078, 0.9922, 0.4622], ["O", 0.8288, 0.7096, 0.7537], ["Sr", 0.4215, 0.7792, 0.7236], ["O", 0.0977, 0.2225, 0.6291], ["Si", 0.6457, 0.4133, 0.9027], ["O", 0.3426, 0.4373, 0.8859], ["O", 0.2029, 0.6885, 0.5523], ["Si", 0.9406, 0.9564, 0.5095], ["O", 0.6416, 0.7468, 0.9027], ["Sr", 0.7077, 0.8754, 0.5217], ["Si", 0.6905, 0.4599, 0.576], ["O", 0.3825, 0.4217, 0.9574], ["Sr", 0.2245, 0.1101, 0.9244], ["O", 0.7265, 0.3898, 0.937], ["N", 0.7563, 0.4306, 0.6151], ["Sr", 0.6764, 0.6691, 0.6686], ["N", 0.6123, 0.6891, 0.7371], ["O", 0.8673, 0.8846, 0.8774], ["O", 0.1698, 0.1864, 0.7283], ["O", 0.7924, 0.4836, 0.6783], ["Si", 0.192, 0.1788, 0.6023], ["Si", 0.7831, 0.1275, 0.5302], ["O", 0.6067, 0.9857, 0.7263], ["N", 0.5778, 0.5492, 0.5714], ["Si", 0.0202, 0.2691, 0.9437], ["Sr", 0.0415, 0.198, 0.5025], ["Si", 0.2047, 0.8095, 0.8482], ["Si", 0.1591, 0.0009, 0.5468], ["N", 0.5312, 0.3429, 0.9063], ["O", 0.0741, 0.4996, 0.4714], ["O", 0.9592, 0.0433, 0.4773]]}, "structure_after_r2scan": {"lattice_angstrom": [[12.697, 0.0, 0.0], [0.0, 12.697, 0.0], [0.0, 0.0, 36.423]], "sites_fractional": [["Ga", 0.0149, 0.0158, 0.4336], ["In", 0.2206, 0.2445, 0.43], ["Ga", 0.9865, 0.4391, 0.4362], ["In", 0.3175, 0.7679, 0.4441], ["Ga", 0.4588, 0.9949, 0.4444], ["In", 0.7889, 0.2508, 0.4353], ["Ga", 0.5719, 0.5595, 0.4225], ["In", 0.7142, 0.7062, 0.4184], ["Sb", 0.111, 0.3735, 0.3839], ["Sb", 0.3932, 0.1425, 0.3959], ["Sb", 0.1536, 0.8356, 0.3943], ["Sb", 0.3948, 0.6248, 0.3905], ["Sb", 0.6265, 0.366, 0.3978], ["Sb", 0.8876, 0.1093, 0.3878], ["Sb", 0.5995, 0.8846, 0.3975], ["Sb", 0.9028, 0.6172, 0.3973], ["Ga", 0.9952, 0.2435, 0.3448], ["In", 0.2537, 0.0032, 0.3531], ["Ga", 0.0024, 0.7505, 0.3505], ["In", 0.2546, 0.5057, 0.3471], ["Ga", 0.5068, 0.257, 0.349], ["In", 0.7387, 0.9885, 0.3484], ["Ga", 0.5021, 0.7561, 0.3473], ["In", 0.7554, 0.5002, 0.3513], ["Sb", 0.1164, 0.125, 0.305], ["Sb", 0.3836, 0.375, 0.305], ["Sb", 0.1164, 0.625, 0.305], ["Sb", 0.3836, 0.875, 0.305], ["Sb", 0.6164, 0.125, 0.305], ["Sb", 0.8836, 0.375, 0.305], ["Sb", 0.6164, 0.625, 0.305], ["Sb", 0.8836, 0.875, 0.305], ["Ga", 0.0, 0.0, 0.2615], ["In", 0.25, 0.25, 0.2615], ["Ga", 0.0, 0.5, 0.2615], ["In", 0.25, 0.75, 0.2615], ["Ga", 0.5, 0.0, 0.2615], ["In", 0.75, 0.25, 0.2615], ["Ga", 0.5, 0.5, 0.2615], ["In", 0.75, 0.75, 0.2615], ["Sb", 0.1164, 0.375, 0.2179], ["Sb", 0.3836, 0.125, 0.2179], ["Sb", 0.1164, 0.875, 0.2179], ["Sb", 0.3836, 0.625, 0.2179], ["Sb", 0.6164, 0.375, 0.2179], ["Sb", 0.8836, 0.125, 0.2179], ["Sb", 0.6164, 0.875, 0.2179], ["Sb", 0.8836, 0.625, 0.2179], ["Ga", 0.0, 0.25, 0.1743], ["In", 0.25, 0.0, 0.1743], ["Ga", 0.0, 0.75, 0.1743], ["In", 0.25, 0.5, 0.1743], ["Ga", 0.5, 0.25, 0.1743], ["In", 0.75, 0.0, 0.1743], ["Ga", 0.5, 0.75, 0.1743], ["In", 0.75, 0.5, 0.1743], ["Sb", 0.1164, 0.125, 0.1307], ["Sb", 0.3836, 0.375, 0.1307], ["Sb", 0.1164, 0.625, 0.1307], ["Sb", 0.3836, 0.875, 0.1307], ["Sb", 0.6164, 0.125, 0.1307], ["Sb", 0.8836, 0.375, 0.1307], ["Sb", 0.6164, 0.625, 0.1307], ["Sb", 0.8836, 0.875, 0.1307], ["Ga", 0.0033, 0.9971, 0.0888], ["In", 0.2419, 0.2616, 0.0886], ["Ga", 0.9916, 0.5083, 0.0854], ["In", 0.241, 0.7552, 0.0849], ["Ga", 0.4863, 0.0107, 0.0867], ["In", 0.7456, 0.2568, 0.086], ["Ga", 0.5015, 0.4944, 0.0853], ["In", 0.746, 0.7534, 0.0857], ["Sb", 0.1138, 0.3812, 0.0419], ["Sb", 0.37, 0.1403, 0.044], ["Sb", 0.097, 0.8713, 0.0405], ["Sb", 0.3667, 0.6068, 0.0427], ["Sb", 0.6211, 0.3811, 0.0368], ["Sb", 0.8705, 0.1088, 0.0472], ["Sb", 0.5318, 0.878, 0.0315], ["Sb", 0.8672, 0.6185, 0.0407], ["Ga", 0.0041, 0.2281, 0.0119], ["In", 0.2668, 0.9799, 0.0065], ["Ga", 0.922, 0.7793, 0.9943], ["In", 0.253, 0.482, 0.9905], ["Ga", 0.512, 0.2303, 0.001], ["In", 0.7438, 0.9255, 0.0362], ["Ga", 0.4819, 0.6867, 0.9906], ["In", 0.7298, 0.5236, 0.9839], ["Sr", 0.8274, 0.2926, 0.7152], ["Sr", 0.0433, 0.7312, 0.5081], ["O", 0.0877, 0.506, 0.8767], ["Sr", 0.082, 0.5461, 0.814], ["Si", 0.1343, 0.4165, 0.5021], ["Si", 0.4932, 0.2126, 0.7684], ["Si", 0.5028, 0.2147, 0.9177], ["O", 0.443, 0.7505, 0.615], ["O", 0.97, 0.5337, 0.932], ["Si", 0.8648, 0.5041, 0.6378], ["Sr", 0.8966, 0.4188, 0.8807], ["N", 0.3235, 0.9383, 0.4494], ["O", 0.7233, 0.154, 0.4882], ["O", 0.8668, 0.2233, 0.5389], ["Si", 0.4552, 0.862, 0.6359], ["Sr", 0.7244, 0.4444, 0.8022], ["O", 0.7554, 0.0328, 0.9168], ["O", 0.9739, 0.2514, 0.8399], ["N", 0.9842, 0.7422, 0.9517], ["Sr", 0.3206, 0.1882, 0.523], ["Sr", 0.4105, 0.5716, 0.6407], ["O", 0.8817, 0.7579, 0.821], ["Si", 0.1535, 0.7674, 0.764], ["O", 0.0511, 0.372, 0.5325], ["Si", 0.3055, 0.9701, 0.6137], ["Sr", 0.4645, 0.9827, 0.8514], ["O", 0.6923, 0.8527, 0.7785], ["O", 0.9226, 0.8847, 0.7658], ["Si", 0.6617, 0.6445, 0.926], ["Sr", 0.7124, 0.1595, 0.6273], ["O", 0.0134, 0.2737, 0.7683], ["O", 0.3299, 0.898, 0.6519], ["O", 0.1355, 0.1147, 0.5689], ["N", 0.2082, 0.3151, 0.4832], ["O", 0.4621, 0.9011, 0.916], ["Si", 0.7886, 0.9968, 0.8765], ["O", 0.591, 0.4976, 0.6608], ["Si", 0.0306, 0.9653, 0.7653], ["Si", 0.6051, 0.1211, 0.5091], ["Si", 0.9388, 0.7949, 0.8601], ["N", 0.5513, 0.8637, 0.6667], ["N", 0.2393, 0.7551, 0.8055], ["Si", 0.9193, 0.2942, 0.8001], ["O", 0.2229, 0.7042, 0.7316], ["O", 0.0423, 0.936, 0.5395], ["Si", 0.7092, 0.7691, 0.7464], ["Si", 0.5069, 0.042, 0.7433], ["Si", 0.4794, 0.3946, 0.7853], ["N", 0.558, 0.177, 0.9579], ["Si", 0.4973, 0.6695, 0.4979], ["Sr", 0.3677, 0.4491, 0.4691], ["N", 0.6036, 0.7131, 0.5204], ["N", 0.5959, 0.6317, 0.9672], ["O", 0.4526, 0.4327, 0.8262], ["O", 0.373, 0.5977, 0.7026], ["N", 0.6729, 0.3585, 0.5475], ["Sr", 0.2313, 0.0146, 0.706], ["O", 0.252, 0.7601, 0.8813], ["Si", 0.6914, 0.4154, 0.6576], ["Sr", 0.4894, 0.3487, 0.6952], ["Si", 0.2614, 0.6177, 0.5236], ["O", 0.1777, 0.553, 0.9452], ["O", 0.0822, 0.1847, 0.9657], ["O", 0.1979, 0.5919, 0.6652], ["O", 0.906, 0.1695, 0.6352], ["O", 0.9265, 0.6864, 0.8836], ["O", 0.2286, 0.4934, 0.5192], ["O", 0.4083, 0.9704, 0.7332], ["Si", 0.3877, 0.8894, 0.9522], ["N", 0.4356, 0.9384, 0.993], ["N", 0.4008, 0.3097, 0.7633], ["O", 0.4867, 0.2933, 0.5828], ["N", 0.2067, 0.0276, 0.5077], ["O", 0.5015, 0.1659, 0.7251], ["N", 0.6651, 0.0942, 0.5496], ["O", 0.0828, 0.3663, 0.9293], ["Si", 0.0157, 0.161, 0.6584], ["O", 0.3817, 0.7545, 0.9587], ["Si", 0.4576, 0.5142, 0.5544], ["O", 0.2442, 0.4451, 0.8192], ["Si", 0.0949, 0.9801, 0.847], ["Sr", 0.9105, 0.948, 0.688], ["N", 0.0405, 0.702, 0.774], ["O", 0.4332, 0.668, 0.778], ["O", 0.5148, 0.57, 0.4702], ["O", 0.3608, 0.607, 0.8423], ["O", 0.9416, 0.2253, 0.9082], ["O", 0.8581, 0.0947, 0.8583], ["N", 0.6708, 0.296, 0.6741], ["O", 0.5244, 0.2235, 0.5135], ["Sr", 0.2116, 0.3328, 0.7679], ["Sr", 0.7566, 0.2023, 0.9528], ["O", 0.7058, 0.3783, 0.8661], ["O", 0.7303, 0.7391, 0.5768], ["N", 0.4008, 0.6122, 0.5288], ["O", 0.6276, 0.6149, 0.8067], ["N", 0.8479, 0.6351, 0.628], ["N", 0.7879, 0.6214, 0.9372], ["O", 0.0428, 0.0101, 0.8077], ["O", 0.1482, 0.0961, 0.4421], ["Si", 0.3726, 0.3398, 0.6008], ["Si", 0.8386, 0.6569, 0.5827], ["O", 0.5323, 0.4897, 0.7609], ["O", 0.1996, 0.4874, 0.7278], ["N", 0.9725, 0.0648, 0.7415], ["Si", 0.397, 0.3763, 0.9184], ["O", 0.8854, 0.8465, 0.5027], ["O", 0.0573, 0.0422, 0.6643], ["O", 0.2331, 0.6783, 0.4854], ["Sr", 0.6606, 0.1968, 0.8388], ["O", 0.4352, 0.9547, 0.6024], ["N", 0.2337, 0.9276, 0.5787], ["O", 0.9476, 0.6867, 0.5631], ["O", 0.6926, 0.9842, 0.8473], ["O", 0.5259, 0.1411, 0.883], ["N", 0.0714, 0.0777, 0.8766], ["Sr", 0.4371, 0.7031, 0.8963], ["N", 0.1045, 0.9, 0.4454], ["N", 0.9862, 0.4599, 0.6309], ["Sr", 0.7817, 0.0255, 0.7812], ["Si", 0.5549, 0.6184, 0.7706], ["Sr", 0.9661, 0.3061, 0.5918], ["O", 0.374, 0.4662, 0.5842], ["O", 0.2696, 0.0876, 0.6274], ["N", 0.7694, 0.5614, 0.5551], ["O", 0.5397, 0.0307, 0.4874], ["O", 0.7326, 0.8349, 0.7061], ["Si", 0.2455, 0.5924, 0.7075], ["Si", 0.9237, 0.7578, 0.7774], ["Si", 0.9143, 0.6536, 0.9286], ["N", 0.9103, 0.3336, 0.4589], ["O", 0.3694, 0.2452, 0.9187], ["Si", 0.0426, 0.1788, 0.7359], ["Sr", 0.1292, 0.398, 0.671], ["Sr", 0.1723, 0.7613, 0.9412], ["O", 0.223, 0.9471, 0.8451], ["O", 0.4718, 0.4116, 0.5259], ["Sr", 0.856, 0.4115, 0.5158], ["N", 0.5182, 0.093, 0.7878], ["O", 0.4402, 0.7731, 0.4825], ["Si", 0.5505, 0.3183, 0.5441], ["N", 0.8014, 0.2496, 0.7875], ["N", 0.0113, 0.2404, 0.6957], ["O", 0.3714, 0.3625, 0.6441], ["O", 0.9187, 0.4231, 0.8105], ["Sr", 0.6777, 0.7758, 0.8381], ["Si", 0.6504, 0.928, 0.6879], ["O", 0.4452, 0.7934, 0.835], ["N", 0.1336, 0.8942, 0.7499], ["Si", 0.3683, 0.7105, 0.8144], ["O", 0.7307, 0.0001, 0.6647], ["Sr", 0.0778, 0.6311, 0.613], ["N", 0.0629, 0.8449, 0.8546], ["O", 0.578, 0.3046, 0.7885], ["N", 0.2757, 0.2659, 0.5837], ["N", 0.2636, 0.9417, 0.9495], ["O", 0.6156, 0.5457, 0.8993], ["Sr", 0.6466, 0.9032, 0.9467], ["Si", 0.3418, 0.4795, 0.8432], ["Si", 0.0897, 0.496, 0.9201], ["O", 0.9211, 0.2977, 0.9742], ["Si", 0.6596, 0.6456, 0.5538], ["O", 0.8503, 0.0207, 0.5376], ["Sr", 0.3754, 0.8127, 0.5531], ["O", 0.8076, 0.8646, 0.9887], ["Si", 0.9688, 0.1556, 0.8695], ["Si", 0.2055, 0.9875, 0.4635], ["O", 0.8241, 0.7079, 0.7539], ["Sr", 0.4209, 0.7799, 0.7215], ["O", 0.1089, 0.2225, 0.6303], ["Si", 0.6416, 0.4182, 0.9032], ["O", 0.3389, 0.4452, 0.8865], ["O", 0.2047, 0.6767, 0.5568], ["Si", 0.9377, 0.956, 0.5133], ["O", 0.6337, 0.7505, 0.9033], ["Sr", 0.7058, 0.883, 0.5299], ["Si", 0.692, 0.4616, 0.5757], ["O", 0.3712, 0.421, 0.9585], ["Sr", 0.2177, 0.1101, 0.9227], ["O", 0.7228, 0.3952, 0.9374], ["N", 0.7567, 0.4299, 0.615], ["Sr", 0.6794, 0.6699, 0.6668], ["N", 0.609, 0.6863, 0.7354], ["O", 0.8571, 0.8858, 0.8753], ["O", 0.1693, 0.1649, 0.7396], ["O", 0.7988, 0.4783, 0.6781], ["Si", 0.2007, 0.175, 0.6031], ["Si", 0.7834, 0.1317, 0.5312], ["O", 0.6163, 0.9935, 0.7256], ["N", 0.5767, 0.5492, 0.5739], ["Si", 0.0105, 0.2702, 0.9438], ["Sr", 0.04, 0.1988, 0.5007], ["Si", 0.1982, 0.8153, 0.847], ["Si", 0.158, 0.9947, 0.5491], ["N", 0.5264, 0.3502, 0.9084], ["O", 0.0653, 0.4971, 0.4755], ["O", 0.9563, 0.039, 0.48]]}, "definitions": "The barrier for holes is the channel's valence edge less the insulator's, and that for electrons is the insulator's conduction edge less the channel's. By our own rule, the glass's valence edge passes over one filled level for every 20 anions, which in oxides usually puts it 0.2 to 0.7 eV under the highest, and with nitrogen can put it further. Its conduction edge passes over up to as many empty levels that are spread over fewer than ten atoms.", "notes_on_the_results": {"caveats": ["The channel has next to no gap in this calculation, and any that the real one has would lower the barrier for electrons."]}, "run_times": ["r²SCAN and HSE06 on the channel's crystal in our DFT code (8 atoms): 296 s on 16 vCPUs (Intel Xeon).", "melt, quench and vibrations of the glass with PET-MAD, 6 runs (115 atoms): 3,086 to 3,284 s each on 4 vCPUs (AMD EPYC).", "r²SCAN relaxation of the glass in our DFT code, 6 runs (115 atoms): 226 to 850 s each on 16 vCPUs (AMD EPYC, Intel Xeon).", "levels of the glass in our DFT code, once with HSE06 and twice with dielectric-dependent PBE0, 6 runs (115 atoms): 249 to 459 s each on 16 vCPUs (AMD EPYC, Intel Xeon).", "melt and quench of the insulator on the channel with PET-MAD, 10 runs (285 atoms): 802 to 4,012 s each on 16 vCPUs (AMD EPYC, Intel Xeon).", "r²SCAN relaxation of the stack in our DFT code, 10 runs (285 atoms): 461 to 1,709 s each on 16 vCPUs (AMD EPYC, Intel Xeon)."]}